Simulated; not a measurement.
{"formula": "ScRh3Zn2", "space_group": "P-3m1", "property": "orbital make-up of the electronic states", "method": {"name": "r²SCAN, with Löwdin's projections of the states", "program": "our DFT code", "known_error": "In our tests on 61 crystals, our DFT code and VASP agreed within 0.05 eV on a centre and 1 point on a share nine times in ten, but another choice of orbitals often changes a share by 10 to 60% of itself, and typically moves a centre by 0.1 eV, or by 0.3 for an early metal's d and 0.7 for a metal's p."}, "notes": ["Our DFT code projects the states on free atoms' orbitals, made orthogonal by Löwdin's method, and our own script averages over energy, so counts and shares are approximate.", "A shell's centre is the mean energy of the middle 80% of its filled states, over all its element's atoms, and its marks are the means around their 10% and 90% points. Its count includes its share of the bonds, so a formally empty shell has one too.", "In our tests against measurement (in arXiv:1505.05245 and arXiv:2007.11150), r²SCAN put the d states of Zn and Cd 1.6 to 3.2 eV too high.", "Energies are from the Fermi level, and states are counted down to −12 eV, or −17 for Sc 3d and Zn 3d. A shell may have gaps between its marks, so its centre is a mean and needn't be a level. Weight in a distant band can pull a mark far out, and the centre too.", "Densities of states are of both spins, and are converged to about 5%, except beside narrow peaks and in dips. Those at the Fermi level are averaged over about 0.1 eV, so beside a steep edge they take in its tail.", "The rest of the states lies in shells that aren't named, such as most elements' outer s, or in no orbital, as between the atoms. Most metals' empty p shells aren't projected on, so their neighbours' counts and shares take in part of that weight.", "The d shell of Sc is wide enough to take in part of the neighbours' states, so its weight in the filled states and at the Fermi level can be too high."], "caution": "The crystal's structure or ground state is in some doubt; see the notes after the results.", "values": {"filled_shells": {"Sc 3d": {"electrons_per_atom": 1.9, "centre_eV": -2.51, "lower_mark_eV": -5.1, "upper_mark_eV": -0.8}, "Rh 4d": {"electrons_per_atom": 8.6, "centre_eV": -2.15, "lower_mark_eV": -4.2, "upper_mark_eV": -0.8}, "Zn 3d": {"electrons_per_atom": 10.0, "centre_eV": -6.78, "lower_mark_eV": -7.0, "upper_mark_eV": -6.1}}, "states_at_the_fermi_level_per_eV_per_atom": 0.41, "mean_states_per_eV_per_atom_in_ranges_from_the_fermi_level": {"−1.5 to 0 eV": 1.12, "−0.3 to 0 eV": 0.44, "0 to 0.3 eV": 0.41, "0 to 1.5 eV": 0.26}, "shares_at_the_fermi_level_percent": {"Rh 4d": 61, "Sc 3d": 9, "Zn 3d": 1, "the rest": 29}, "states_at_the_fermi_level_per_eV_per_atom_of_its_element": {"Sc 3d": 0.21, "Rh 4d": 0.5, "Zn 3d": 0.015}}, "structure": {"cell": {"a": 4.323, "c": 10.571}, "sites": [["Sc", "2d", "1/3", "2/3", 0.1707], ["Rh", "2c", 0, 0, 0.2569], ["Rh", "2d", "1/3", "2/3", 0.4222], ["Rh", "2d", "1/3", "2/3", 0.9167], ["Zn", "1a", 0, 0, 0], ["Zn", "1b", 0, 0, 0.5], ["Zn", "2d", "1/3", "2/3", 0.6646]], "relaxed_in": "r²SCAN", "starting_structure": "a calculated one from the Alexandria database"}, "ground_state": {"method": "r²SCAN", "program": "our DFT code", "energy_above_hull_meV_per_atom": 14, "magnetic_order": "none"}, "notes_on_the_results": {"notes": ["Within 1.5 eV of the Fermi level the density of states, per eV and atom and averaged over about 0.1 eV, is highest (1.80) at −1.40 eV. Within 1.5 eV of the Fermi level it is lowest (0.16) at +0.95 eV.", "The remaining notes are on the crystal's structure and ground state.", "The crystal lies 14 meV per atom above another structure of this formula, one from OQMD in space group P-3m1 too but with its atoms arranged differently."]}, "run_times": {"this_property": ["Our DFT code, r²SCAN single point with density of states (12 atoms, 400 k-points, 2,268-point k-mesh for the density of states): 20 s on 16 vCPUs (AMD EPYC)."]}}